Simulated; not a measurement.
{"formula": "AgFe(SeO3)2", "space_group": "Pna2_1", "property": "altermagnetism and spin splitting", "method": {"name": "r²SCAN+U (U = 2.5 eV on Fe)", "program": "dft", "known_error": "Its classing of a given order agreed with a second analysis for all 137 antiferromagnets in our tests, and r²SCAN overstated the largest splitting by 40% in the one metal that we set against photoemission (Yang et al., arXiv:2405.12575)."}, "notes": ["These values belong to the calculated collinear order, which may well not be the real one, and another order would have others.", "A mean splitting is over a k-mesh with points where symmetry allows no splitting, which in our tests made it typically 5% too low, and can hide most of a small one.", "The remaining notes are on the crystal's structure and ground state.", "In our tests on oxides, the gap in r²SCAN with a U missed measured ones by 0.5 eV on average, and was about as often too wide as too narrow.", "r²SCAN+U can choose the wrong magnetic order, or give one to a crystal that really has none."], "values": {"is_altermagnet": true, "largest_spin_moment_within_a_sphere_μB": 4.01, "wave_type": "d", "mean_splitting_in_the_top_1_eV_of_filled_states_eV": 0.006, "mean_splitting_in_the_bottom_1_eV_of_empty_states_eV": 0.002, "largest_splitting_in_those_filled_states_eV": 0.085, "is_clearly_below_other_sorts_of_order": null, "best_other_order_less_best_altermagnet_meV_per_magnetic_atom": 3.7}, "structure": {"cell": {"a": 13.939, "b": 5.279, "c": 7.684}, "sites": [["Ag", "4a", 0.1202, 0.1247, 0], ["Fe", "4a", 0.1263, 0.7949, 0.4857], ["Se", "4a", 0.0276, 0.3071, 0.6689], ["Se", "4a", 0.2218, 0.2763, 0.3058], ["O", "4a", 0.0109, 0.5821, 0.5554], ["O", "4a", 0.037, 0.0953, 0.5004], ["O", "4a", 0.0869, 0.7585, 0.2314], ["O", "4a", 0.164, 0.8396, 0.7403], ["O", "4a", 0.2145, 0.4895, 0.4752], ["O", "4a", 0.2396, 1.0012, 0.4145]], "relaxed_in": "r²SCAN+U (U = 2.5 eV on Fe)", "starting_structure": "a measured one from the Crystallography Open Database"}, "ground_state": {"method": "r²SCAN+U", "program": "dft", "energy_above_hull_meV_per_atom": 0, "magnetic_order": "antiferromagnetic"}, "notes_on_the_results": {"notes": ["In the calculated order, spins are parallel out to 5.28 Å, and opposed in all of the Fe–Fe pairs at 5.64 Å and in all at 5.80 Å. The real crystal's pattern can be another.", "It is an altermagnet, of d-wave type. No translation or inversion takes one spin's atoms to the other's, but a twofold screw rotation does. So the two spins' bands are split, with a sign that changes across two surfaces through Γ. Of the orders that were searched, the best that isn't an altermagnet lies 3.7 meV per Fe higher. That compares the best order of each sort on the structure and k-points of the search's rougher runs, and so leaves out what each gains by relaxing. An order that alternates from cell to cell is no altermagnet. For each of the 7 distinct ways to double the cell, the one that is most like this order was also run, with no atom moved from this order's own relaxed structure. The lowest of those, which alternates across the (010) planes, lies 4 meV per Fe higher. The energy that is given for the best other order counts the lowest of the doubled cells too.", "The splittings leave out spin–orbit coupling, and are between each band and the same band of the other spin at its k-point. The largest splitting found in the top 1 eV of the filled states is 0.085 eV, between −0.17 and −0.08 eV from the valence top, at a point near k = (0.25, 0.46, 0.22). Bands are paired in order of energy, which understates a splitting where they cross. Here k is in the reciprocal axes of the conventional cell."]}, "run_times": {"this_property": ["r²SCAN+U single point, 8 runs (spin-polarised): from 66 s (40 atoms, 48 k-points) to 3.1 min (80 atoms, 24 k-points) on 16 vCPUs (AMD EPYC), summing to 18 min."]}}